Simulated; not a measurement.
{"formula": "SbSe2", "space_group": "C2/m", "property": "effective masses", "method": {"name": "HSE06 with spin–orbit coupling and without phonons, as the bare bands' conductivity masses, averaged over each edge's carriers at 300 K", "program": "dft", "known_error": "In our tests on 15 crystals without moments and with gaps over 1 eV, HSE06's electron masses were typically 10% from the measured ones, while holes' are less sure."}, "notes": ["Coordinates of k are in the reciprocal axes of the conventional cell.", "The remaining notes are on the crystal's structure and ground state.", "Without spin–orbit coupling, a narrow gap in r²SCAN+rVV10 of a compound of Sb, Te, Hg or Tl can be too wide as well as too narrow."], "caution": "The crystal's structure or ground state is in some doubt; see the notes after the results.", "structure": {"cell": {"a": 16.319, "b": 4.06, "c": 12.188, "beta": 125.35}, "sites": [["Sb", "4i", 0.1191, 0, 0.4163], ["Sb", "4i", 0.1879, 0, 0.076], ["Se", "4i", 0.1635, 0, 0.8455], ["Se", "4i", 0.2913, 0, 0.6509], ["Se", "4i", 0.4119, 0, 0.4441], ["Se", "4i", 0.4672, 0, 0.0652]], "relaxed_in": "r²SCAN+rVV10", "starting_structure": "a calculated one from the Alexandria database"}, "values": {"electron_mass_mₑ": 0.34, "electron_mass_in_the_lightest_direction_mₑ": 0.21, "electron_mass_in_the_heaviest_direction_mₑ": 1.0, "electron_density_of_states_mass_mₑ": 1.0, "effective_density_of_conduction_states_at_300_K_per_cm3": 2.7e+19, "hole_mass_mₑ": 0.3, "hole_mass_in_the_lightest_direction_mₑ": 0.18, "hole_mass_in_the_heaviest_direction_mₑ": 2.3, "hole_density_of_states_mass_mₑ": 0.67, "effective_density_of_valence_states_at_300_K_per_cm3": 1.4e+19}, "ground_state": {"method": "r²SCAN+rVV10", "program": "dft", "energy_above_hull_meV_per_atom": 0, "magnetic_order": "none"}, "notes_on_the_results": {"notes": ["Electrons at 300 K, from the DFT code's levels in HSE06, with spin–orbit coupling. The sums are on a k-mesh of 6,720 points, calculated only where there are carriers. HSE06's levels were found at 286 distinct points, and give a gap of 1.14 eV. Of the electrons, 90% lie in two valleys near k = (0.62, 0, −0.64) and 10% in four valleys near k = (0.8, 0.23, −0.46), 0.05 eV further from the gap. The valley that holds the edge is spread out in k, with states within 26 meV of the edge up to 0.26 Å⁻¹ from it.", "Over all their valleys, the conductivity mass is 0.21 mₑ along b, 0.34 at 11° from a and 1.02 at 11° from the normal to the ab plane, with a harmonic mean of 0.34. Within the layers the mass runs from 0.21 mₑ along b to 0.35 along a, with a harmonic mean of 0.26. The density-of-states mass is 1.05 mₑ, and so the complexity factor is 5.3, which is that mass over the conductivity mass's harmonic mean in all three directions, both unrounded, to the power 3/2. Among the calculated states within 0.1 eV of the edge and the valleys within 0.2 eV, the next band lies at least 0.19 eV higher at the same wavevector. At the centre of the edge's valley, the two are 0.46 eV apart.", "HSE06 can misplace one valley against another by 0.1 eV. The assured values, the least that such an error leaves, are 0.97 mₑ for the density-of-states mass and 4.7 for the complexity factor, with no valley beyond 0.2 eV moved towards the edge. Within such an error, in any valley, the conductivity mass is about 0.33 to 0.35 mₑ as the harmonic mean, 0.20 to 0.25 in the lightest direction and 0.65 to 1.16 in the heaviest.", "Holes at 300 K, from the DFT code's levels in HSE06, with spin–orbit coupling. The sums are on a k-mesh of 12,800 points, calculated only where there are carriers. HSE06's levels were found at 249 distinct points, and give a gap of 1.14 eV. The holes lie in two valleys near k = (1, 0.25, −0.5). Another maximum is 0.26 eV further from the gap, in one valley at Γ.", "Over all their valleys, the conductivity mass is 0.18 mₑ along b, 0.25 along a and 2.27 normal to the ab plane, with a harmonic mean of 0.30. Within the layers the mass runs from 0.18 mₑ along b to 0.25 along a, with a harmonic mean of 0.21. The density-of-states mass is 0.67 mₑ, and so the complexity factor is 3.4, which is that mass over the conductivity mass's harmonic mean in all three directions, both unrounded, to the power 3/2. Among the calculated states within 0.1 eV of the edge, the next band lies at least 0.12 eV lower at the same wavevector. At the centre of the edge's valley, the two are 0.26 eV apart.", "The remaining notes are on the crystal's structure and ground state.", "Learned potentials relaxed some other structures of this formula and put them higher, and DFT didn't calculate them, so one may still be lower."]}, "run_times": {"this_property": ["HSE06 single point with band energies (12 atoms, 54 k-points, bands at 8 k-points): 48 s on 16 vCPUs (AMD EPYC).", "r²SCAN single point with band energies, 2 runs (12 atoms, 24 k-points, bands at 41 k-points): 26 to 28 s each on 4 vCPUs (AMD EPYC).", "r²SCAN single point with band energies (12 atoms, 24 k-points, bands at 81 k-points): 21 s on 16 vCPUs (AMD EPYC).", "r²SCAN+SOC single point with band energies, 60 runs (12 atoms, 24 k-points): from 23 s (bands at 1 k-point) to 81 s (bands at 35 k-points) on 32 vCPUs (AMD EPYC), summing to 56 min.", "HSE06+SOC single point with band energies, 70 runs (12 atoms, 24 k-points): from 2.5 min (bands at 7 k-points) to 7.8 min (bands at 8 k-points) on 32 vCPUs, summing to 4.3 h.", "Together these used 168 vCPU-hours."]}}